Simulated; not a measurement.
{"formula": "PdPt6Ag", "space_group": "Amm2", "property": "orbital make-up of the electronic states", "method": {"name": "r²SCAN, with Löwdin's projections of the states", "program": "our DFT code", "known_error": "In our tests on 61 crystals, our DFT code and VASP agreed within 0.05 eV on a centre and 1 point on a share nine times in ten, but another choice of orbitals often changes a share by 10 to 60% of itself, and typically moves a centre by 0.1 eV, or by 0.3 for an early metal's d and 0.7 for a metal's p."}, "notes": ["Our DFT code projects the states on free atoms' orbitals, made orthogonal by Löwdin's method, and our own script averages over energy, so counts and shares are approximate.", "A shell's centre is the mean energy of the middle 80% of its filled states, over all its element's atoms, and its marks are the means around their 10% and 90% points. Its count includes its share of the bonds, so a formally empty shell has one too.", "Energies are from the Fermi level, and states are counted down to −12 eV. A shell may have gaps between its marks, so its centre is a mean and needn't be a level. Weight in a distant band can pull a mark far out, and the centre too.", "Densities of states are of both spins, and are converged to about 5%, except beside narrow peaks and in dips. Those at the Fermi level are averaged over about 0.1 eV, so beside a steep edge they take in its tail.", "The rest of the states lies in shells that aren't named, such as most elements' outer s, or in no orbital, as between the atoms. Most metals' empty p shells aren't projected on, so their neighbours' counts and shares take in part of that weight.", "These states are calculated without spin–orbit coupling, which would split Pt 5d."], "values": {"filled_shells": {"Pd 4d": {"electrons_per_atom": 9.3, "centre_eV": -2.58, "lower_mark_eV": -5.2, "upper_mark_eV": -0.5}, "Pt 5d": {"electrons_per_atom": 9.0, "centre_eV": -3.13, "lower_mark_eV": -5.8, "upper_mark_eV": -0.6}, "Ag 4d": {"electrons_per_atom": 9.8, "centre_eV": -4.26, "lower_mark_eV": -5.9, "upper_mark_eV": -1.7}}, "states_at_the_fermi_level_per_eV_per_atom": 1.47, "mean_states_per_eV_per_atom_in_ranges_from_the_fermi_level": {"−1.5 to 0 eV": 1.5, "−0.3 to 0 eV": 1.52, "0 to 0.3 eV": 1.13, "0 to 1.5 eV": 0.5}, "shares_at_the_fermi_level_percent": {"Pt 5d": 81, "Pd 4d": 12, "Ag 4d": 1, "the rest": 6}, "states_at_the_fermi_level_per_eV_per_atom_of_its_element": {"Pd 4d": 1.41, "Pt 5d": 1.59, "Ag 4d": 0.14}}, "structure": {"cell": {"a": 4.674, "b": 5.529, "c": 9.592}, "sites": [["Pd", "2a", 0, 0, 0], ["Pt", "2a", 0, 0, 0.5002], ["Pt", "2b", 0.5, 0, 0.3416], ["Pt", "4d", 0, 0.2436, 0.2476], ["Pt", "4e", 0.5, 0.2449, 0.5927], ["Ag", "2b", 0.5, 0, 0.8442]], "relaxed_in": "r²SCAN", "starting_structure": "a calculated one from the Alexandria database"}, "ground_state": {"method": "r²SCAN", "program": "our DFT code", "energy_above_hull_meV_per_atom": 69, "magnetic_order": "none"}, "notes_on_the_results": {"notes": ["Within 1.5 eV of the Fermi level the density of states, per eV and atom and averaged over about 0.1 eV, is highest (1.82) at −0.85 eV. It stays above half of that from −1.58 to +0.23 eV, which reaches beyond those 1.5 eV. Within 1.5 eV of the Fermi level it is lowest (0.25) at +1.05 eV."]}, "run_times": {"this_property": ["Our DFT code, r²SCAN single point with density of states (8 atoms, 8×8×8 k-mesh, 14×14×14 k-mesh for the density of states): 48 s on 16 vCPUs (AMD EPYC)."]}}